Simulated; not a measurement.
{"material": "amorphous In₅₈Ga₂₄Mg₁₈ oxide", "nominal_atomic_percent": {"Ga": 9.96, "In": 24.07, "Mg": 7.47, "O": 58.51}, "how_its_cells_were_made": "The learned potential PET-MAD-S 1.6 cooled 6 melts of about 100 atoms (starting temperature 3200 to 4100 K) at 71 to 680 K/ps, with its pressure corrected to DFT's, to 45% of their starting temperature, and then to 300 K in a few ps. VASP, in r²SCAN+rVV10 without spin, then relaxed each glass's atoms and volume at 0 K. Springs kept the hot anions from pairing. So fast a quench leaves more disorder than a real glass has, and the composition may really crystallise or unmix.", "cell": "Number 6 of 6. One cell's values scatter about the glass's.", "atoms_in_the_cell": {"Ga": 10, "In": 24, "Mg": 8, "O": 59}, "structure": {"method": "A learned potential's quench, last relaxed in r²SCAN+rVV10 by our DFT code.", "cubic_cell_side_angstrom": 10.878, "positions_angstrom": {"Ga": [[4.14, 10.72, 2.36], [7.6, 8.9, 3.01], [5.31, 6.37, 6.68], [8.3, 4.95, 6.1], [2.93, 10.21, 6.81], [6.4, 2.26, 6.66], [0.6, 4.14, 5.44], [7.19, 1.1, 2.84], [9.35, 3.38, 3.34], [6.37, 10.46, 0.22]], "In": [[8.9, 1.59, 0.05], [1.72, 6.8, 1.11], [1.55, 4.2, 9.03], [1.75, 9.16, 9.73], [4.03, 6.47, 9.57], [6.41, 7.05, 0.81], [10.22, 9.12, 1.48], [9.08, 4.76, 0.69], [6.31, 4.85, 3.54], [3.52, 2.92, 6.97], [5.3, 9.2, 8.23], [7.38, 6.78, 8.76], [1.01, 1.19, 1.62], [10.33, 6.72, 9.32], [10.76, 8.62, 6.81], [3.35, 1.11, 10.14], [8.96, 10.21, 8.82], [0.61, 1.26, 7.65], [8.86, 0.64, 5.31], [9.28, 3.55, 8.4], [5.91, 3.69, 9.62], [1.78, 9.49, 3.77], [10.42, 6.61, 3.77], [3.75, 4.14, 1.1]], "Mg": [[1.44, 1.64, 4.67], [4.91, 7.77, 4.02], [4.15, 2.26, 4.0], [7.93, 8.38, 5.93], [2.42, 6.61, 6.68], [0.97, 4.04, 2.1], [3.06, 5.08, 4.22], [5.79, 10.47, 5.04]], "O": [[1.26, 5.84, 5.09], [9.01, 9.91, 6.68], [10.77, 1.1, 5.7], [7.99, 3.21, 6.77], [8.27, 10.58, 3.42], [3.04, 7.92, 10.81], [10.64, 5.53, 1.9], [6.54, 7.79, 7.11], [8.88, 5.57, 7.76], [0.44, 10.11, 8.31], [0.3, 3.09, 3.74], [2.45, 3.35, 5.07], [6.58, 8.75, 4.51], [2.18, 2.22, 8.76], [2.48, 1.04, 6.34], [5.11, 2.9, 5.54], [0.26, 3.54, 7.22], [0.26, 7.95, 10.84], [9.62, 7.58, 5.4], [10.0, 2.67, 1.46], [4.56, 2.65, 10.78], [0.23, 10.58, 2.8], [1.02, 7.27, 8.03], [8.06, 2.24, 3.99], [6.81, 10.41, 9.32], [6.95, 0.63, 6.12], [3.36, 10.23, 8.68], [5.84, 6.68, 2.71], [2.95, 4.84, 7.63], [7.98, 3.42, 10.14], [1.76, 9.09, 5.82], [5.29, 2.32, 8.15], [5.83, 5.34, 8.22], [5.79, 7.82, 9.83], [5.29, 5.31, 0.1], [8.97, 7.82, 2.53], [9.05, 8.14, 8.56], [5.44, 0.73, 3.42], [0.9, 7.94, 2.73], [1.73, 0.02, 0.09], [9.36, 10.42, 0.07], [9.65, 1.49, 8.88], [7.11, 1.14, 1.02], [2.49, 5.29, 10.5], [4.56, 10.76, 0.6], [6.66, 9.1, 1.43], [2.01, 2.83, 1.01], [3.77, 9.17, 3.26], [2.48, 5.33, 2.38], [4.12, 6.41, 5.23], [9.6, 4.71, 4.82], [10.53, 4.68, 9.85], [2.72, 0.87, 3.22], [4.6, 9.79, 6.31], [4.6, 3.86, 3.03], [8.03, 4.41, 2.46], [8.21, 6.42, 10.69], [3.96, 7.42, 7.73], [6.76, 5.62, 5.42]]}}, "density": {"method": "The volume that VASP's r²SCAN+rVV10 gave after the learned potential's quench.", "known_error": "It was 4% from the measured density (root mean square) in 45 oxide glasses and dense films.", "g_per_cm3": 5.92}, "thermal_conductivity": {"method": "Calculated by the harmonic theory of Allen and Feldman, in r²SCAN+rVV10 without spin, by our plane-wave PAW DFT code. That relaxed the cell's atoms again at its volume, to 0.003 eV/Å, and found its force constants by perturbation theory, at 500 eV and Γ. They were interpolated to 4×4×4 wavevectors, with the long-ranged forces of the Born charges. A mode's diffusivity sums its couplings to the others by the heat flux, and we gave that sum's delta function a Gaussian's standard deviation of 1.1 meV, which is four spacings of the lower half of the modes. The modes have Bose–Einstein statistics, and the structure is frozen at every temperature. Anharmonicity, the long free paths of sound waves, any electrons' heat and a film's interfaces are left out.", "known_error": "It usually reads low, and it failed its check on films. For about 55 bulk oxide glasses at room temperature, it gave a median 0.8 of the measured value, and 0.65 to 1.1 for eight in ten. About a quarter of those were measured as diffusivities, which we multiplied by our own heat capacities. For 19 oxide and nitride films the median was 0.8 too, but that range was 0.5 to 1.6, and it predicted the changes between one laboratory's films no better than assuming none. In–Zn and In–Ga–Zn oxides read 0.45 to 0.75, and no oxide of Hf or Zr could be checked. Other temperatures are nearly unchecked, and the cold values can be much lower still, as Si₃N₄'s was at 100 K.", "at_300_k_w_per_m_k": 0.781, "along_x_y_and_z_at_300_k_w_per_m_k": [0.795, 0.758, 0.79], "by_temperature_w_per_m_k": {"100 K": 0.436, "150 K": 0.576, "200 K": 0.672, "250 K": 0.737, "300 K": 0.781, "400 K": 0.835, "500 K": 0.864, "600 K": 0.882}}, "dielectric_response": {"method": "Perturbation theory in r²SCAN+rVV10 by our DFT code, on a shifted 2×2×2 mesh, with the ions' part from the harmonic modes at Γ. One soft mode can dominate that part in a cell.", "known_error": "These weren't themselves checked against measurements. In 356 oxide cells both constants were a median 2% above those of a method in VASP, whose static constant erred by about 25% against measured oxides. That one was 1.6 to 1.8 times too high for five of nine films with much La or Zr, and only 0.4 to 0.6 of the four highest measured constants, those of Nb₂O₅, SrTa₂O₆, LaLuO₃ and a bismuth borate.", "electronic_dielectric_constant": 3.99, "static_dielectric_constant": 13.8, "mean_born_charges_e": {"Ga": 2.87, "In": 3.18, "Mg": 2.08, "O": -2.06}}, "notes_on_the_results": {"remarks": ["1 of the 6 melts showed Bragg peaks at first, and ended amorphous only when cooled again, faster."]}, "run_times": ["r²SCAN+rVV10 relaxation, perturbation theory with a field and Allen–Feldman sums in our DFT code (101 atoms): 794 s on 16 vCPUs (AMD EPYC)."]}